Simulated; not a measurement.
{"formula": "Sc6Ge2SiS3", "space_group": "C2/m", "property": "optical response and colour of a metal", "method": {"name": "r²SCAN", "program": "dft", "known_error": "In our tests on 21 metals, its reflectance near 633 nm missed the measured one by 4 percentage points in the median, but by 19 to 28 in copper, TiN and AuAl₂, and in an earlier test by 38 in VN."}, "notes": ["The spectrum is that of independent particles, without local fields or spin–orbit coupling. The free electrons' damping isn't calculated, but taken as 0.1 eV. The transitions between bands are smeared by 0.1 eV, and their lifetimes, which would smooth peaks and dips, are left out.", "A reflectance is a flat surface's at normal incidence, and the colour is that of its mirror reflection in daylight. They and ε are means over polarisations. The film is free-standing and has that mean ε, and the sunlight is AM1.5G. The sphere is far smaller than the wavelength, and a value for a range is a mean over photon energy.", "The lowest plasmon is taken as the first energy at which ε₁ rises through zero with an ε₂ under 2, or under 5 if that zero is sharp. The strongest peak of energy loss can lie far higher. Over 8 eV ε₁ often grazes zero, so the plasmon can be many eV wide, and another zero could have counted. Its energy hasn't been tested against measurement."], "structure": {"cell": {"a": 16.652, "b": 3.77, "c": 7.66, "beta": 104.53}, "sites": [["Sc", "4i", 0.1666, 0, 0.5831], ["Sc", "4i", 0.1659, 0, 0.0827], ["Sc", "4i", 0.4998, 0, 0.2485], ["Ge", "4i", 0.3334, 0, 0.6671], ["Si", "2a", 0, 0, 0], ["S", "2c", 0, 0, 0.5], ["S", "4i", 0.3333, 0, 0.1668]], "relaxed_in": "r²SCAN", "starting_structure": "a calculated one from the Alexandria database"}, "values": {"unscreened_plasma_energy_of_free_electrons_eV": 2.9, "least_unscreened_plasma_energy_over_polarisations_eV": 2.49, "polarisation_of_plasmon_and_onset": "in the direction in which the crystal conducts best", "lowest_plasmon_eV": 17.71, "interband_onset_eV": null, "reflectance_percent": {"450 nm": 38, "550 nm": 44, "633 nm": 44, "650 nm": 44}, "permittivity_at_633_nm": {"ε1": 3.9, "ε2": 14}, "interband_ε2": {"0.5 eV": 20, "0.75 eV": 15, "1 eV": 16, "1.25 eV": 16, "1.5 eV": 17, "2 eV": 14, "3 eV": 9.3, "5 eV": 7.0}, "colour_CIELAB": {"L*": 72, "a*": -2, "b*": 5, "C*": 6}, "sunlight_absorbed_by_an_opaque_piece_percent": 55, "daylight_through_a_10_nm_film_percent": 33, "width_of_hyperbolic_range_eV": 0.0, "absorption_of_a_small_sphere_in_water_um2_per_um3": {"400 to 700 nm": 18, "700 to 1350 nm": 6.5}, "mean_interband_ε2_from_800_to_2500_nm": 16}, "ground_state": {"method": "r²SCAN", "program": "dft", "energy_above_hull_meV_per_atom": 53, "magnetic_order": "none"}, "notes_on_the_results": {"notes": ["The free electrons' plasma energy is 2.90 eV (3.1 along b, 3.1 at 50° from a and 2.5 at 35° from c). The plasmon is given for light polarised in the direction in which the crystal conducts best. That polarisation's ε₁ first rises through zero at 0.82 eV, but with an ε₂ of 20 that is too damped to count as a plasmon. The lowest zero that is sharp, or has little loss, is the plasmon at 17.71 eV.", "For light polarised in the direction in which the crystal conducts best, the ε₂ of the transitions between bands is already over 1 at 0.3 eV, the lowest energy that is looked at, so no onset is given. A clear window, in which it stays under 1 just above the plasmon, is looked for only where the plasmon lies under 5 eV.", "At 633 nm, depending on the polarisation, the reflectance runs from 41 to 48%, a contrast of 6 points by the unrounded values.", "The absorption of a small sphere of it in water has no strong, clear peak between 0.5 and 5 eV, but rises to 51 μm² per μm³ by 5 eV. The sphere's plasmon needs ε₁ near −3.5 and a small ε₂.", "From 6.15 eV to 6.81 eV, ε₁ is negative for one polarisation and positive for another, and that is the widest of several such stretches. But to count as hyperbolic it has to be larger in size than ε₂ in both, and no such range is 0.05 eV wide. Within that stretch it comes nearest at 6.34 eV, where ε is −1.3 + 7.5i along b and 1.1 + 6.5i at 34° from c."]}, "run_times": {"this_property": ["r²SCAN single point with independent-particle optics (12 atoms, 288 k-points, 144-point k-mesh for the optics, 157 bands, k·p interpolation between the k-points): 45 s on 16 vCPUs (AMD EPYC)."]}}